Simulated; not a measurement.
{"formula": "Au3Bi", "space_group": "R-3m", "property": "Bader charges", "method": {"name": "r²SCAN, with Bader's analysis of the density", "program": "our DFT code", "known_error": "In our tests on over 100 crystals, our DFT code's and VASP's mean charges of an element differed by 0.01 e in the median, and by about 0.3 e at most, in perchlorates, where our DFT code's match a calculation with all the electrons."}, "notes": ["Sites are numbered by element in the order of the structure's list, and are given only where an element's atoms differ by 0.05 e or more.", "A Bader charge is not an oxidation state: in a salt it's usually smaller, and in an alloy it also counts how the atoms share the space.", "Our own script averages the atoms' charges, and gives any maximum of the density on a bond between two like atoms of a non-metal or metalloid to those atoms.", "Electrons between the atoms, as in an electride, count as an atom's unless the density has a maximum there.", "The values leave out spin–orbit coupling."], "values": {"mean_charges_e": {"Au": -0.21, "Bi": 0.62}, "charges_of_unlike_sites_e": {"Au1": -0.25, "Au2": -0.17, "Au3": -0.21}, "mean_basin_volumes_Å3": {"Au": 19.8, "Bi": 25.1}}, "structure": {"cell": {"a": 5.704, "c": 26.973}, "sites": [["Au", "3a", 0, 0, 0], ["Au", "6c", 0, 0, 0.1664], ["Au", "18h", 0.1647, 0.8353, 0.7491], ["Bi", "3b", 0, 0, 0.5], ["Bi", "6c", 0, 0, 0.3549]], "relaxed_in": "r²SCAN", "starting_structure": "a calculated one from the Alexandria database"}, "ground_state": {"method": "r²SCAN", "program": "our DFT code", "energy_above_hull_meV_per_atom": 57, "magnetic_order": "none"}, "run_times": {"this_property": ["Our DFT code, r²SCAN single point with Bader charges (12 atoms, 392 k-points): 79 s on 4 vCPUs (Intel Xeon)."]}}